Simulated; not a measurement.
{"formula": "YPdZn", "space_group": "Pnma", "property": "plasma frequency and Fermi velocity", "method": {"name": "r²SCAN", "program": "The DFT code and BoltzTraP2 26.3.1", "known_error": "In our tests on 28 metals, its plasma frequencies missed the measured ones by 13% in the median and were mostly too high, most of all in the magnets Fe and FeSn, at 1.7 and 2.6 times the measured."}, "notes": ["BoltzTraP2 interpolated the bands from 164 irreducible k-points. The sums over the Fermi surface are at 300 K, without spin–orbit coupling. The plasma frequency is Drude's, unscreened. All electrons are taken to have one mean free path λ, which isn't calculated. Correlations that make electrons heavier are left out."], "values": {"plasma_frequency_eV": 3.98, "rms_fermi_velocity_1e5_m_per_s": 5.02, "resistivity_times_mean_free_path_1e-16_ohm_m2": 16.7, "lowest_plasma_frequency_eV": 2.51, "highest_plasma_frequency_eV": 4.99, "resistivity_times_mean_free_path_along_best_axis_1e-16_ohm_m2": 10.3, "resistivity_times_mean_free_path_along_worst_axis_1e-16_ohm_m2": 42.3}, "structure": {"cell": {"a": 6.978, "b": 4.13, "c": 8.08}, "sites": [["Y", "4c", 0.0444, 0.25, 0.1908], ["Pd", "4c", 0.2549, 0.25, 0.8836], ["Zn", "4c", 0.1387, 0.25, 0.5656]], "relaxed_in": "r²SCAN", "starting_structure": "a calculated one from the Materials Project"}, "ground_state": {"method": "r²SCAN", "program": "dft", "energy_above_hull_meV_per_atom": 0, "magnetic_order": "none"}, "notes_on_the_results": {"notes": ["The plasma frequency is 4.99 eV along b, 4.04 along a and 2.51 along c, with a root mean square of 3.98.", "The resistivity times λ is 10.3 × 10⁻¹⁶ Ω m² along b, 16.9 along a and 42.3 along c, with a harmonic mean of 16.7."]}, "run_times": {"this_property": ["r²SCAN single point with band energies, 3 runs (12 atoms, 200 k-points): from 8 s (bands at 69 k-points) to 19 s (bands at 320 k-points) on 16 vCPUs (AMD EPYC), summing to 38 s.", "BoltzTraP2, band interpolation and Boltzmann transport, 2 runs (12 atoms, 8 bands): 4 s (69 irreducible k-points) and 4 s (164 irreducible k-points) on 4 vCPUs (AMD EPYC).", "Together these used 11 vCPU-minutes."]}}